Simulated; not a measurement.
{"formula": "CuMg5O6", "space_group": "C2/m", "property": "band gap", "method": {"name": "HSE06, without phonons or spin–orbit coupling", "program": "dft", "known_error": "In our tests on nine magnetic oxides of copper, HSE06's gap was always wider than the measured one, by 1.4 eV on average."}, "notes": ["Whether the gap is direct is judged in the zone of the magnetic cell, which is twice as large as the crystal's primitive cell and folds its bands.", "Excitations within a partly filled d shell can absorb light far below this gap.", "The remaining notes are on the crystal's structure and ground state.", "r²SCAN can choose the wrong magnetic order, or give one to a crystal that really has none."], "values": {"band_gap_eV": 3.63, "gap_type": "indirect", "least_direct_gap_eV": 3.67, "sizes_of_the_largest_moments_within_atomic_spheres_μB": {"Cu": 0.75}}, "structure": {"cell": {"a": 5.244, "b": 8.795, "c": 5.247, "beta": 112.06}, "sites": [["Cu", "2a", 0, 0, 0], ["Mg", "2d", 0, 0.5, 0.5], ["Mg", "4g", 0, 0.3356, 0], ["Mg", "4h", 0, 0.1631, 0.5], ["O", "4i", 0.266, 0, 0.7349], ["O", "8j", 0.2433, 0.1667, 0.2465]], "relaxed_in": "r²SCAN", "starting_structure": "a calculated one from the Alexandria database"}, "ground_state": {"method": "r²SCAN", "program": "dft", "energy_above_hull_meV_per_atom": 42, "band_gap_eV": 1.03, "magnetic_order": "antiferromagnetic"}, "run_times": {"this_property": ["HSE06 single point with band energies (24 atoms, 32 k-points, bands at 6 k-points, spin-polarised): 46 s on 16 vCPUs (AMD EPYC)."]}}